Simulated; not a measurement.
{"formula": "Nb12MoIn3", "space_group": "Pmmm", "property": "relaxed structure and formation energy", "method": {"name": "r²SCAN", "program": "dft", "known_error": "On alloys and other crystals with few anions or none in our tests, it missed measured formation enthalpies by 0.05 eV per atom and volumes by 1.5% on average. Its competing phases and elements may have used any of our builds. Put on one zero, their energies agreed within 0.13 meV per atom in nine of ten, but about one magnetic run in fifty ended in another state."}, "notes": ["A learned potential took the relaxation's first steps, and DFT finished it. No distortion of lower symmetry was looked for, except any that an order of spins or orbitals brings, so the crystal may be unstable against one.", "The hull is built from a list of measured and predicted phases of these elements, in the same method. Most of those were relaxed by a learned potential and then loosely by DFT, which in a few left the potential's cell as it was.", "In our tests the cohesive energies of 22 transition metals missed by 0.4 eV per atom on average, and a compound carries its elements' errors in proportion.", "The states at the Fermi level are averaged over about 0.1 eV.", "A label such as Nb1 counts that element's sites, in the structure's order.", "The formation energy is relative to bcc Nb, bcc Mo and tetragonal In.", "Our list of phases has no other structure of this formula, so none was compared."], "structure": {"cell": {"a": 5.267, "b": 5.3, "c": 10.554}, "sites": [["Nb", "2i", 0.2593, 0, 0], ["Nb", "2j", 0.2506, 0, 0.5], ["Nb", "2r", 0, 0.5, 0.1181], ["Nb", "2r", 0, 0.5, 0.3719], ["Nb", "4v", 0.5, 0.2583, 0.2433], ["Mo", "1f", 0.5, 0.5, 0], ["In", "1h", 0.5, 0.5, 0.5], ["In", "2q", 0, 0, 0.2494]], "relaxed_in": "r²SCAN", "before_relaxation": {"source": "a calculated one from the Alexandria database", "space_group": "Pmmm", "cell": {"a": 5.306, "b": 5.325, "c": 10.578}, "sites": [["Nb", "2i", 0.2577, 0, 0], ["Nb", "2j", 0.251, 0, 0.5], ["Nb", "2r", 0, 0.5, 0.1193], ["Nb", "2r", 0, 0.5, 0.3729], ["Nb", "4v", 0.5, 0.2566, 0.2431], ["Mo", "1f", 0.5, 0.5, 0], ["In", "1h", 0.5, 0.5, 0.5], ["In", "2q", 0, 0, 0.2497]]}}, "values": {"formation_energy_eV_per_atom": -0.069, "energy_above_hull_meV_per_atom": 14, "cohesive_energy_eV_per_atom": 5.69, "band_gap_eV": 0.0, "states_at_fermi_level_per_eV_per_atom": 0.97, "unenhanced_sommerfeld_coefficient_mJ_per_K2_per_mol_of_atoms": 2.28, "density_g_per_cm3": 8.77, "volume_Å3_per_atom": 18.41, "magnetic_order": "none", "dimensions_of_bonding": 3, "is_polar": false, "nearest_neighbours_Å": {"Nb–Nb": 2.49, "Nb–Mo": 2.87, "Nb–In": 2.95}, "neighbours": {"Nb1 and Nb3": "10 Nb (2 at 2.49 to 2.73 and 8 at 3.17 to 3.23 Å), 2 Mo at 2.91 to 2.94 Å and 2 In at 2.97 to 2.99 Å", "Nb2 and Nb4": "10 Nb (2 at 2.63 to 2.70 and 8 at 3.23 to 3.31 Å) and 4 In at 2.95 to 2.96 Å", "Nb5": "10 Nb (2 at 2.56 to 2.74 and 8 at 3.17 to 3.31 Å), 1 Mo at 2.87 Å and 3 In (2 at 2.97 and 1 at 3.00 Å)", "Mo": "12 Nb (4 at 2.87, 4 at 2.91 and 4 at 2.94 Å) [distorted icosahedron]", "In1 and In2": "12 Nb at 2.95 to 3.00 Å [icosahedron]"}, "lowest_mixture_of_other_formulas": [{"formula": "Nb3In", "space_group": "P4/mmm", "share_of_atoms": 0.75, "formation_energy_eV_per_atom": -0.085, "structure_is_from": "Alexandria"}, {"formula": "Nb2Mo", "space_group": "I4/mmm", "share_of_atoms": 0.188, "formation_energy_eV_per_atom": -0.1, "structure_is_from": "Alexandria"}, {"formula": "Nb", "share_of_atoms": 0.062}], "energy_above_that_mixture_meV_per_atom": 14}, "notes_on_the_results": {"notes": ["No lower state came from starting with parallel or opposed spins."]}, "run_times": {"relaxation_and_ground_state": ["The learned potential PET-MAD, first guess at the structure, which DFT may not use (16 atoms): 13 s on 4 vCPUs (AMD EPYC).", "r²SCAN single point, 2 runs (16 atoms): 21 s (144 k-points, light settings) and 31 s (36 k-points, spin-polarised) on 4 vCPUs (Intel Xeon).", "r²SCAN single point, 19 runs (16 atoms): from 10 s to 83 s (both of those: 144 k-points, spin-polarised, light settings) on 16 vCPUs, summing to 6.2 min.", "r²SCAN relaxation (16 atoms, 144 k-points, 6 steps): 31 s on 16 vCPUs (Intel Xeon).", "r²SCAN single point with band energies (16 atoms, 144 k-points, bands at 162 k-points): 18 s on 16 vCPUs (AMD EPYC).", "Together these used 1.9 vCPU-hours."]}}